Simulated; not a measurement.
{"formula": "PbF2", "space_group": "Fm-3m", "property": "the optical frequencies, with the atoms that move in each", "method": {"name": "lattice dynamics at Γ, starting from the crystal as relaxed in PBE", "program": "our DFT code", "run_in": "PBE", "as_run": ["Our DFT code calculated the vibrations at Γ by perturbation theory in PBE, for the relaxed crystal."], "in_general": "The harmonic frequencies at the zone centre of the primitive cell are calculated in the ground state's own method and magnetic order, for a metal or an insulator. They leave out the longitudinal shift, anharmonicity and the rest of the zone, so they can't show that a crystal is stable. Against 15 or more crystals' measurements, r²SCAN's and HSE06's highest frequency was typically 2 or 3% off, more if soft. Our DFT code gives the force constants, or VASP the forces on displaced atoms, from which our own scripts take them. The scripts impose the crystal's symmetry and the acoustic sum rule, and find the modes."}, "notes": ["Our DFT code calculated the vibrations at Γ by perturbation theory in PBE, for the relaxed crystal."], "structure": {"cell": {"a": 6.001}, "sites": [["Pb", "4a", 0, 0, 0], ["F", "8c", 0.25, 0.25, 0.25]], "relaxed_in": "PBE", "starting_structure": "a measured one from the Crystallography Open Database"}, "values": {"lowest_optical_vibration_at_Γ_in_cm⁻¹": 94, "highest_vibration_at_Γ_without_the_longitudinal_shift_in_cm⁻¹": 236}, "notes_on_the_results": {"notes": ["Optical vibrations at Γ in cm⁻¹, each with the element that has the largest share of its kinetic energy: 94 (×3, 85% F), 236 (×3, 100% F). In a polar crystal these are the transverse frequencies.", "Each element's frequency in cm⁻¹, if one of its atoms moved in every primitive cell, all in step, with the other atoms held, as a root mean square over sites and directions: Pb 37 and F 178. The root mean square of all the frequencies at Γ, with the three acoustic ones as zero, is 147 cm⁻¹."]}, "run_times": {"this_calculation": ["Our DFT code, PBE DFPT Γ-point phonons with their ground state (3 atoms, 6×6×6 k-mesh): 5 s on 4 vCPUs (Intel Xeon)."]}}